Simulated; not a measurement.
{"formula": "Mg2In3VS8", "space_group": "R-3m", "property": "electric field gradients and quadrupole couplings", "method": {"name": "r²SCAN", "program": "dft", "known_error": "In our tests on 74 crystals, none a known magnet or with a U, 83 quadrupole couplings lay typically 10% from the measured ones, but small ones can be far off, and in four salts with nearly degenerate d orbitals Fe's Mössbauer splittings were mostly 1.6 to 3 times too large."}, "notes": ["The gradients are for atoms at rest. Vzz is the tensor's principal value of largest size. A coupling is the size of eQVzz/h, for the isotope's tabulated quadrupole moment Q (Stone, IAEA, INDC(NDS)-0833, 2021). A site's number counts its element's sites in the structure's order.", "Spin–orbit coupling is left out, which can move the gradients at and beside In. In our tests it moved some heavy elements' by next to nothing, and Bi's in Bi₂Se₃ by over half.", "The remaining notes are on the crystal's structure and ground state.", "r²SCAN can choose the wrong magnetic order, or give one to a crystal that really has none."], "caution": "Some of these results are doubtful; see the notes after them.", "values": {"sites": {"Mg": {"Vzz_1e21_V_per_m2": 0.26, "asymmetry": 0.4, "isotope": "25Mg", "quadrupole_coupling_size_MHz": 1.24, "highest_NQR_line_MHz": 0.362}, "In": {"Vzz_1e21_V_per_m2": -3.08, "asymmetry": 0.3, "isotope": "115In", "quadrupole_coupling_size_MHz": 57.4, "highest_NQR_line_MHz": 9.5}, "V": {"Vzz_1e21_V_per_m2": 6.79, "asymmetry": 0.95, "isotope": "51V", "quadrupole_coupling_size_MHz": 8.54, "highest_NQR_line_MHz": 1.65}, "S1": {"Vzz_1e21_V_per_m2": 1.57, "asymmetry": 0.59, "isotope": "33S", "quadrupole_coupling_size_MHz": 2.64, "highest_NQR_line_MHz": 1.4}, "S2": {"Vzz_1e21_V_per_m2": -0.87, "asymmetry": 0.39, "isotope": "33S", "quadrupole_coupling_size_MHz": 1.45, "highest_NQR_line_MHz": 0.745}}}, "structure": {"cell": {"a": 7.566, "c": 18.407}, "sites": [["Mg", "6c", 0, 0, 0.3755], ["In", "9d", 0.5, 0, 0.5], ["V", "3a", 0, 0, 0], ["S", "6c", 0, 0, 0.2428], ["S", "18h", 0.1528, 0.8472, 0.0807]], "relaxed_in": "r²SCAN", "starting_structure": "a calculated one from the Alexandria database"}, "ground_state": {"method": "r²SCAN", "program": "dft", "energy_above_hull_meV_per_atom": 30, "magnetic_order": "antiferromagnetic"}, "notes_on_the_results": {"notes": ["By Löwdin's projections, In's p orbital along the axis of Vzz holds 0.52 electrons, and the two across it 0.52 each on average. These counts move charge from anions to cations, so they compare only between sites with like neighbours, and to about 0.03 electron. In our tests an imbalance of under 0.2 electron followed the gradient poorly.", "The gradients are those of the magnetic state, whose order, uneven filling of the orbitals or slight distortion can give a site a gradient or an asymmetry that the structure's symmetry forbids. Where it makes a site's atoms differ, the largest is given. Vzz runs from −3.08 to +2.02 at In and from −0.87 to +0.77 at S2. An NQR line leaves out the hyperfine field of that order, which would split it.", "Where the asymmetry is near 1, Vzz's sign and axis say little.", "The remaining notes are on the crystal's structure and ground state.", "In its magnetic order, a distortion strains the crystal by up to 0.4% and shifts atoms by up to 0.02 Å, which is averaged out in the structure that is given.", "Without a U, the gap in r²SCAN of a compound with moments on an open d shell can be several times too narrow."]}, "run_times": {"this_property": ["r²SCAN single point with electric field gradients (28 atoms, 64 k-points, spin-polarised): 35 s on 16 vCPUs (AMD EPYC).", "r²SCAN single point (28 atoms, 64 k-points, spin-polarised): 56 s on 16 vCPUs (AMD EPYC).", "Together these used 24 vCPU-minutes."]}}